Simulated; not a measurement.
{"formula": "Zr4ZnP", "space_group": "P4/mcc", "property": "plasma frequency and Fermi velocity", "method": {"name": "r²SCAN", "program": "The DFT code and BoltzTraP2 26.3.1", "known_error": "In our tests on 28 metals, its plasma frequencies missed the measured ones by 13% in the median and were mostly too high, most of all in the magnets Fe and FeSn, at 1.7 and 2.6 times the measured."}, "notes": ["BoltzTraP2 interpolated the bands from 1452 irreducible k-points. The sums over the Fermi surface are at 300 K, without spin–orbit coupling. The plasma frequency is Drude's, unscreened. All electrons are taken to have one mean free path λ, which isn't calculated. Correlations that make electrons heavier are left out."], "structure": {"cell": {"a": 6.525, "c": 5.427}, "sites": [["Zr", "8m", 0.1626, 0.3514, 0], ["Zn", "2a", 0, 0, 0.25], ["P", "2c", 0.5, 0.5, 0.25]], "relaxed_in": "r²SCAN", "starting_structure": "a calculated one from the Alexandria database"}, "values": {"plasma_frequency_eV": 3.12, "rms_fermi_velocity_1e5_m_per_s": 3.09, "resistivity_times_mean_free_path_1e-16_ohm_m2": 17.0, "lowest_plasma_frequency_eV": 2.89, "highest_plasma_frequency_eV": 3.53, "resistivity_times_mean_free_path_along_best_axis_1e-16_ohm_m2": 15.3, "resistivity_times_mean_free_path_along_worst_axis_1e-16_ohm_m2": 18.0}, "ground_state": {"method": "r²SCAN", "program": "dft", "energy_above_hull_meV_per_atom": 53, "magnetic_order": "none"}, "notes_on_the_results": {"notes": ["The plasma frequency is 2.89 eV in the ab plane and 3.53 along c, with a root mean square of 3.12. On their own k-mesh, these sums have 0.75 states per eV and atom at the Fermi level.", "The resistivity times λ is 18.0 × 10⁻¹⁶ Ω m² in the ab plane and 15.3 along c, with a harmonic mean of 17.0."]}, "run_times": {"this_property": ["r²SCAN single point with band energies (12 atoms, 180 k-points, bands at 42 k-points): 21 s on 4 vCPUs (AMD EPYC).", "r²SCAN single point with band energies, 8 runs (12 atoms, 180 k-points): from 9 s (bands at 100 k-points) to 38 s (bands at 1,452 k-points) on 16 vCPUs (AMD EPYC), summing to 2.3 min.", "BoltzTraP2, band interpolation and Boltzmann transport, 5 runs (12 atoms, 8 bands): from 4 s (42 irreducible k-points) to 23 s (1,452 irreducible k-points) on 4 vCPUs (AMD EPYC), summing to 46 s.", "Together these used 41 vCPU-minutes."]}}